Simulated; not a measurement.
{"material": "amorphous SiO₂/largely crystalline HfO₂ with an oxide layer of 75% Mg and 25% Sc", "family": "dipole layers between amorphous silica and largely crystalline hafnia", "design": {"dopant": "Mg", "codopant": "Sc", "share": 25}, "added_cations_1e14_per_cm2": {"Mg": 5.44, "Sc": 1.81}, "method": "Learned potentials made this structure. NEP89 quenched the two films, and PET-MAD relaxed them, and then, with every mass set to 25 u, melted the middle of the stack at 5000 K, held it at 3200 K for 4.5 ps, cooled it to 1400 K in 9 ps and then to 100 K, and relaxed it. r²SCAN at 500 eV (PAW, Γ point, dipole correction) then relaxed it for up to 12 steps, towards 0.12 eV/Å. Atoms tagged 0 stayed where the potentials put them, and those tagged 2 moved as one body. The undoped stacks' and crystalline oxides' values were calculated beforehand in the DFT code, with the same PAW files. A threshold shift is the vacuum step of a blank, which is the same stack with a layer of HfO₂, less this stack's.", "check_against_measurements": "This method missed its check: for six elements, differences between mean shifts were 0.32 V off, where 0.25 was allowed and predicting no change gives 0.44. That supports a large change's direction, and not its size. The other quantities are unchecked. Measured with Sc alone, in other stacks: −0.05 V for a whole film of its oxide, with fixed charge taken out (Adachi et al., ECS Transactions 11(4), 157, 2007).", "limits": "There is no silicon channel, gate metal or fixed charge, and the layer was put at the interface by hand. The potentials have no explicit long-range electrostatics. PET-MAD's energies favour large dipoles more than r²SCAN's do, so it probably exaggerates differences between layers. The slab's free faces can set its gap. The melt's height is fixed by an assumed volume for each oxide, which the added thickness mostly repeats.", "note": "This is one small glass. Its step scatters from glass to glass by 0.6 to 1.2 V, depending on the layer, so only the mean of many is a prediction. A state's shares are as the DFT code divides it among the atoms, and another division would give other shares.", "zero_of_the_shifts": "The blank only adds HfO₂ to HfO₂, which should shift nothing, yet its vacuum step lies 0.26 ± 0.05 V from that of the stack with no layer, for an unknown cause. So the zero of these shifts is unsure by about that much, and those from the blank were mostly more negative than the measured ones.", "threshold_shift_of_all_cells_V": {"mean": -0.385, "standard_error": 0.079, "cells": 128, "mean_from_the_stack_with_no_layer": -0.121}, "r2SCAN": {"vacuum_step_hafnia_less_silica_eV": -1.348, "slab_gap_eV": 4.221, "highest_filled_state_shares": {"O": 0.95, "Si": 0.03, "Hf": 0.0, "Sc": 0.0, "Mg": 0.02}, "lowest_empty_state_shares": {"O": 0.4, "Si": 0.0, "Hf": 0.59, "Sc": 0.01, "Mg": 0.0}, "threshold_shift_V": 0.245, "largest_force_left_eV_per_angstrom": 0.102, "dopants": {"Mg": {"effective_coordination_number": 4.22, "oxygen_bond_angstrom": 2.035, "share_of_its_oxygens_on_Si": 0.56, "share_of_its_oxygens_on_Hf": 0.56}, "Sc": {"effective_coordination_number": 5.54, "oxygen_bond_angstrom": 2.1, "share_of_its_oxygens_on_Si": 0.36, "share_of_its_oxygens_on_Hf": 0.64}}, "Si_O_Si_bridges": 43, "oxygens_on_one_Si": 10, "O_O_bonds": 0}, "structure_from_the_learned_potentials": {"cell_angstrom": [10.5, 10.5, 28.0], "elements": "O Si O Si O O Si Si O Si O Si O O O O Si O O O O Si Si O O O Si O O O O O Si O O O O Si O O O O Si O O Si Si Si O O O Si O O Si O O O O O O Si Si O O O O O Si Si Si Si O O O O O Hf O Hf O Hf O O O O Hf O O O Hf O O O Hf Hf O O O O O Hf O O O Hf O O O O O Hf Hf Hf Hf Hf Hf O O Hf O O O O Hf Hf O Hf O O Hf O Hf O O O O Hf Hf Hf O O O O O O O O Sc O O Mg O O Sc Mg Mg Mg Mg O Mg", "tags": "11000111100000111010100001100110101010001001010000001100100111111111110012121112111122121221121111122122122212211212212221221212222211112212121111111111111111111", "positions_angstrom": [[2.627, 4.264, 14.94], [6.856, 2.524, 11.282], [5.775, 4.204, 5.607], [0.482, 7.724, 6.25], [7.397, 4.171, 7.617], [1.588, 5.174, 11.617], [5.541, 10.475, 10.94], [2.354, 8.364, 12.883], [6.691, 3.789, 12.328], [7.151, 4.893, 6.17], [1.87, 5.605, 8.486], [2.647, 4.184, 8.496], [4.549, 8.046, 6.508], [10.038, 4.964, 7.482], [7.0, 2.83, 9.708], [6.196, 5.952, 11.118], [5.936, 6.995, 9.947], [0.224, 9.252, 5.706], [7.399, 7.749, 9.882], [6.677, 8.81, 7.621], [5.605, 1.522, 11.441], [1.114, 0.074, 6.158], [10.056, 5.0, 5.85], [2.691, 8.866, 8.411], [0.391, 0.531, 7.527], [4.18, 4.749, 12.141], [2.821, 4.135, 11.533], [0.072, 7.45, 7.826], [1.223, 1.496, 5.377], [10.163, 5.78, 9.968], [2.055, 1.749, 14.835], [8.544, 4.627, 5.346], [3.347, 8.868, 9.969], [0.797, 4.043, 5.37], [2.513, 2.919, 12.552], [3.434, 2.932, 5.661], [6.773, 10.219, 9.885], [5.918, 7.465, 7.139], [4.088, 4.281, 7.76], [10.306, 6.548, 5.368], [0.447, 0.452, 16.939], [8.363, 1.619, 7.712], [0.286, 5.98, 8.506], [10.201, 3.356, 11.196], [2.669, 10.062, 6.212], [5.722, 5.125, 12.417], [9.507, 0.617, 8.334], [7.537, 9.067, 8.967], [5.611, 6.534, 8.431], [2.092, 7.518, 6.198], [8.942, 9.605, 8.439], [4.738, 3.371, 6.564], [8.2, 1.85, 11.856], [9.835, 1.141, 9.841], [7.131, 2.637, 8.101], [1.788, 3.089, 7.624], [9.649, 5.588, 12.555], [5.706, 2.26, 7.334], [6.842, 6.506, 6.202], [5.394, 0.642, 14.369], [4.1, 10.302, 10.206], [9.776, 1.763, 11.345], [4.98, 9.668, 13.757], [4.597, 7.848, 10.236], [2.938, 3.654, 9.999], [2.332, 8.562, 11.2], [3.629, 8.286, 16.958], [10.429, 0.851, 12.475], [1.854, 3.158, 14.018], [10.491, 4.966, 11.343], [1.808, 2.898, 5.986], [3.081, 8.616, 6.846], [3.65, 2.952, 17.076], [2.023, 8.979, 22.65], [9.04, 0.268, 19.013], [5.524, 8.977, 22.646], [7.176, 7.949, 16.692], [7.294, 6.728, 18.477], [8.609, 2.917, 15.337], [3.774, 2.58, 22.212], [8.712, 2.676, 18.143], [2.011, 4.203, 17.281], [8.939, 7.991, 18.414], [0.395, 5.572, 16.982], [3.777, 4.049, 20.821], [7.276, 4.048, 20.83], [9.107, 4.408, 16.763], [2.033, 6.536, 22.594], [0.32, 3.078, 16.846], [0.273, 4.052, 20.833], [7.273, 2.575, 22.217], [0.315, 8.367, 16.767], [5.446, 5.42, 18.998], [9.023, 6.535, 22.601], [3.758, 6.827, 18.498], [0.095, 1.677, 18.491], [9.055, 0.246, 15.02], [5.455, 0.085, 18.911], [7.16, 5.2, 17.066], [2.027, 3.728, 22.642], [7.278, 1.323, 20.63], [5.44, 4.107, 17.275], [3.782, 6.577, 20.636], [0.266, 1.326, 20.635], [9.05, 5.455, 18.881], [5.526, 5.166, 21.118], [0.271, 9.298, 20.836], [7.277, 6.576, 20.639], [1.914, 2.681, 18.75], [3.772, 9.297, 20.829], [9.022, 3.727, 22.65], [7.288, 1.288, 18.563], [0.152, 6.922, 18.471], [3.775, 7.828, 22.223], [3.745, 1.525, 18.57], [0.274, 7.831, 22.23], [9.024, 5.168, 21.126], [5.656, 2.62, 18.615], [5.525, 1.284, 22.582], [7.274, 7.828, 22.226], [3.773, 1.322, 20.63], [1.935, 7.95, 18.755], [7.276, 9.295, 20.832], [5.525, 6.533, 22.596], [8.913, 9.164, 16.402], [0.272, 2.58, 22.22], [5.808, 2.85, 15.742], [5.525, 10.411, 21.113], [0.276, 6.578, 20.644], [9.022, 8.979, 22.654], [2.022, 10.415, 21.119], [5.521, 3.725, 22.643], [5.482, 9.234, 17.034], [8.812, 8.255, 14.599], [3.36, 9.578, 13.487], [2.95, 7.018, 13.468], [2.022, 1.288, 22.587], [9.022, 10.415, 21.12], [1.967, 9.437, 17.355], [2.027, 5.168, 21.12], [7.154, 0.128, 16.849], [9.02, 1.284, 22.593], [8.877, 5.61, 15.119], [5.545, 7.913, 18.588], [3.798, 0.322, 16.842], [5.718, 9.549, 12.284], [2.127, 0.13, 18.976], [3.901, 5.538, 16.841], [4.065, 1.773, 15.379], [5.534, 8.65, 14.904], [0.791, 8.459, 13.377], [3.824, 5.862, 14.65], [2.163, 5.393, 18.929], [5.828, 5.808, 13.877], [10.385, 1.744, 15.26], [7.203, 1.463, 15.202], [7.2, 6.977, 14.899], [8.951, 4.155, 13.762], [9.846, 9.764, 13.446], [0.271, 3.383, 13.997], [10.139, 6.865, 14.046]]}, "structure_after_r2SCAN": {"cell_angstrom": [10.5, 10.5, 28.0], "elements": "O Si O Si O O Si Si O Si O Si O O O O Si O O O O Si Si O O O Si O O O O O Si O O O O Si O O O O Si O O Si Si Si O O O Si O O Si O O O O O O Si Si O O O O O Si Si Si Si O O O O O Hf O Hf O Hf O O O O Hf O O O Hf O O O Hf Hf O O O O O Hf O O O Hf O O O O O Hf Hf Hf Hf Hf Hf O O Hf O O O O Hf Hf O Hf O O Hf O Hf O O O O Hf Hf Hf O O O O O O O O Sc O O Mg O O Sc Mg Mg Mg Mg O Mg", "tags": "11000111100000111010100001100110101010001001010000001100100111111111110012121112111122121221121111122122122212211212212221221212222211112212121111111111111111111", "positions_angstrom": [[2.307, 4.266, 14.71], [6.83, 2.52, 11.25], [5.775, 4.204, 5.607], [0.482, 7.724, 6.25], [7.397, 4.171, 7.617], [1.531, 5.112, 11.57], [5.503, 10.486, 10.847], [2.205, 8.337, 12.734], [6.663, 3.797, 12.282], [7.151, 4.893, 6.17], [1.87, 5.605, 8.486], [2.647, 4.184, 8.496], [4.549, 8.046, 6.508], [10.038, 4.964, 7.482], [6.992, 2.846, 9.695], [6.091, 5.938, 11.094], [5.885, 7.014, 9.945], [0.224, 9.252, 5.706], [7.349, 7.778, 9.921], [6.677, 8.81, 7.621], [5.586, 1.516, 11.399], [1.114, 0.074, 6.158], [10.056, 5.0, 5.85], [2.691, 8.866, 8.411], [0.391, 0.531, 7.527], [4.105, 4.62, 12.118], [2.743, 4.056, 11.482], [0.072, 7.45, 7.826], [1.223, 1.496, 5.377], [10.128, 5.805, 9.942], [1.791, 1.717, 14.662], [8.544, 4.627, 5.346], [3.305, 8.887, 9.937], [0.797, 4.043, 5.37], [2.381, 2.808, 12.433], [3.434, 2.932, 5.661], [6.762, 10.259, 9.825], [5.918, 7.465, 7.139], [4.088, 4.281, 7.76], [10.306, 6.548, 5.368], [0.105, 0.242, 16.561], [8.363, 1.619, 7.712], [0.286, 5.98, 8.506], [10.158, 3.34, 11.039], [2.669, 10.062, 6.212], [5.62, 5.083, 12.366], [9.507, 0.617, 8.334], [7.537, 9.067, 8.967], [5.611, 6.534, 8.431], [2.092, 7.518, 6.198], [8.942, 9.605, 8.439], [4.738, 3.371, 6.564], [8.179, 1.882, 11.845], [9.822, 1.087, 9.852], [7.131, 2.637, 8.101], [1.788, 3.089, 7.624], [9.55, 5.563, 12.452], [5.706, 2.26, 7.334], [6.842, 6.506, 6.202], [5.23, 0.548, 14.128], [4.058, 10.328, 10.133], [9.752, 1.766, 11.321], [4.83, 9.577, 13.552], [4.539, 7.855, 10.213], [2.931, 3.599, 9.962], [2.208, 8.577, 11.075], [3.403, 8.163, 16.625], [10.345, 0.837, 12.484], [1.595, 3.105, 13.828], [10.433, 4.942, 11.284], [1.808, 2.898, 5.986], [3.081, 8.616, 6.846], [3.414, 2.843, 16.734], [1.764, 8.82, 22.278], [8.78, 0.095, 18.626], [5.264, 8.818, 22.274], [6.99, 7.896, 16.45], [7.065, 6.609, 18.145], [8.356, 2.817, 15.035], [3.515, 2.42, 21.84], [8.468, 2.534, 17.836], [1.742, 4.047, 16.933], [8.75, 7.835, 18.124], [0.167, 5.429, 16.608], [3.517, 3.89, 20.449], [7.017, 3.889, 20.458], [8.867, 4.276, 16.481], [1.773, 6.377, 22.222], [0.054, 2.918, 16.531], [0.014, 3.893, 20.462], [7.014, 2.416, 21.845], [0.099, 8.174, 16.399], [5.183, 5.273, 18.655], [8.764, 6.376, 22.23], [3.523, 6.695, 18.153], [-0.148, 1.499, 18.122], [8.744, 0.153, 14.697], [5.198, -0.061, 18.565], [6.916, 5.077, 16.764], [1.768, 3.569, 22.27], [7.019, 1.164, 20.258], [5.196, 3.997, 16.923], [3.523, 6.418, 20.264], [0.007, 1.167, 20.264], [8.825, 5.297, 18.523], [5.267, 5.007, 20.746], [0.012, 9.138, 20.464], [7.018, 6.416, 20.267], [1.666, 2.525, 18.394], [3.513, 9.138, 20.457], [8.763, 3.567, 22.278], [7.037, 1.177, 18.213], [-0.057, 6.761, 18.119], [3.516, 7.669, 21.851], [3.486, 1.4, 18.204], [0.014, 7.672, 21.858], [8.765, 5.008, 20.754], [5.405, 2.476, 18.235], [5.266, 1.124, 22.21], [7.015, 7.668, 21.854], [3.514, 1.163, 20.258], [1.698, 7.824, 18.411], [7.017, 9.136, 20.46], [5.266, 6.374, 22.224], [8.722, 9.126, 16.165], [0.013, 2.42, 21.848], [5.545, 2.794, 15.352], [5.266, 10.252, 20.741], [0.017, 6.419, 20.272], [8.763, 8.819, 22.282], [1.763, 10.255, 20.747], [5.262, 3.566, 22.271], [5.254, 9.129, 16.757], [8.638, 8.178, 14.366], [3.207, 9.564, 13.309], [2.842, 6.996, 13.265], [1.763, 1.128, 22.215], [8.763, 10.256, 20.748], [1.722, 9.273, 16.99], [1.768, 5.009, 20.748], [6.892, 0.049, 16.519], [8.761, 1.125, 22.221], [8.624, 5.536, 14.898], [5.302, 7.768, 18.271], [3.565, 0.206, 16.495], [5.64, 9.475, 12.122], [1.836, -0.002, 18.589], [3.694, 5.437, 16.511], [3.837, 1.667, 15.044], [5.354, 8.537, 14.666], [0.652, 8.404, 13.239], [3.628, 5.818, 14.469], [1.897, 5.26, 18.566], [5.662, 5.764, 13.809], [10.098, 1.615, 14.868], [6.965, 1.373, 14.878], [7.048, 6.923, 14.691], [8.667, 4.115, 13.514], [9.634, 9.626, 13.221], [0.021, 3.332, 13.719], [10.008, 6.783, 14.006]]}, "run_times": ["melt and quench of 2 cells with the learned potential PET-MAD, 64 runs (161 atoms): 1,972 to 5,791 s each on 4 vCPUs (AMD EPYC, Intel Xeon).", "r²SCAN relaxation, 128 runs (161 atoms): 85 to 767 s each on 16 vCPUs (AMD EPYC, Intel Xeon).", "HSE06 single point, 4 runs (161 atoms): 411 to 1,130 s each on 16 vCPUs (AMD EPYC, Intel Xeon)."]}